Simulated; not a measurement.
{"formula": "Li2La2Ti3O10", "space_group": "I4/mmm", "property": "band gap", "method": {"name": "HSE06, without phonons or spin–orbit coupling, but for the values that name the coupling", "program": "dft", "known_error": "In our tests on 25 oxides of early transition metals to which it gave 2 to 4 eV, HSE06 missed the measured gap, mostly an edge of absorption, by 0.4 eV on average, and was usually too wide."}, "notes": ["Coordinates of k are in the reciprocal axes of the conventional cell."], "values": {"band_gap_eV": 3.64, "gap_type": "indirect", "valence_top_at": "zone-boundary point k = (0.5, 0.5, 0)", "conduction_bottom_at": "Γ", "least_direct_gap_eV": 3.79, "least_direct_gap_at": "Γ", "band_gap_with_spin_orbit_eV": 3.64}, "measured": ["Measured: band gap 3.64 eV (powder)."], "structure": {"cell": {"a": 3.851, "c": 26.351}, "sites": [["Li", "4d", 0, 0.5, 0.25], ["La", "4e", 0, 0, 0.4183], ["Ti", "2a", 0, 0, 0], ["Ti", "4e", 0, 0, 0.1591], ["O", "4c", 0, 0.5, 0], ["O", "4e", 0, 0, 0.0731], ["O", "4e", 0, 0, 0.2261], ["O", "8g", 0, 0.5, 0.144]], "relaxed_in": "r²SCAN", "starting_structure": "a calculated one from the Materials Project"}, "ground_state": {"method": "r²SCAN", "program": "dft", "energy_above_hull_meV_per_atom": 15, "band_gap_eV": 2.57, "magnetic_order": "none"}, "notes_on_the_results": {"notes": ["Spin–orbit coupling doesn't change the gap in r²SCAN on this structure, and so is taken not to change HSE06's."]}, "run_times": {"this_property": ["HSE06 single point with band energies (17 atoms, 49 k-points, bands at 5 k-points): 24 s on 16 vCPUs (AMD EPYC).", "r²SCAN+SOC single point with band energies (17 atoms, 49 k-points, with a search for the band edges over many further k-points): 22 s on 16 vCPUs (AMD EPYC).", "Together these used 12 vCPU-minutes.", "Of these, the runs added for a study of the band edges with spin–orbit coupling (methods run: r²SCAN+SOC) used 5.9 vCPU-minutes.", "A calculation may also rest on runs that weren't added for it."]}}